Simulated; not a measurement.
{"formula": "V3Ge", "space_group": "Pm-3n", "property": "the elastic constants, and the bulk, shear and Young's moduli", "method": {"name": "small strains, starting from the crystal as relaxed in BEEF-vdW", "program": "VASP 6.6.1", "run_in": "BEEF-vdW", "as_run": ["VASP strained the relaxed crystal, in BEEF-vdW."], "in_general": "The cell is strained slightly along each independent direction, its atoms are relaxed, and the elastic constants are read from the stresses, in the ground state's own method and magnetic order. The moduli are Hill's means for a dense polycrystal at 0 K. They say how a perfect crystal gives at first, and nothing of when it yields or breaks. Our DFT code, VASP or ABINIT gives the forces and stresses, and our own scripts fit the constants to them. Outside our DFT code they also relax the atoms, and they correct VASP's stress for its cutoff."}, "notes": ["VASP strained the relaxed crystal, in BEEF-vdW."], "structure": {"cell": {"a": 4.766}, "sites": [["V", "6c", 0.25, 0, 0.5], ["Ge", "2a", 0, 0, 0]], "relaxed_in": "BEEF-vdW", "starting_structure": "a measured one from the Crystallography Open Database"}, "values": {"bulk_modulus_in_GPa": 184, "shear_modulus_in_GPa": 50, "Young's_modulus_in_GPa": 138}, "notes_on_the_results": {"notes": ["Elastic constants in GPa (atoms relaxed under strains of about 2%): C₁₁ = 253, C₁₂ = 150, C₄₄ = 49.3.", "A polycrystal, by Hill's mean: bulk modulus 184 GPa, shear modulus 50.3 GPa, Young's modulus 138 GPa, Poisson's ratio 0.37."]}, "run_times": {"this_calculation": ["The learned potential PET-OMat, finite-difference Hessian to precondition DFT's relaxation, 2 runs (8 atoms): 10 s each on 4 vCPUs (AMD EPYC).", "VASP, BEEF-vdW relaxation in a fixed cell for the elastic constants, 2 runs (8 atoms, 14×14×14 k-mesh, 4 steps): 22 to 29 min each on 16 vCPUs.", "Together these used 14 vCPU-hours."]}}